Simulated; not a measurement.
{"formula": "Sc2V4Zn3C3", "space_group": "C2/c", "property": "orbital make-up of the electronic states", "method": {"name": "r²SCAN, with Löwdin's projections of the states", "program": "our DFT code", "known_error": "In our tests on 61 crystals, our DFT code and VASP agreed within 0.05 eV on a centre and 1 point on a share nine times in ten, but another choice of orbitals often changes a share by 10 to 60% of itself, and typically moves a centre by 0.1 eV, or by 0.3 for an early metal's d and 0.7 for a metal's p."}, "notes": ["Our DFT code projects the states on free atoms' orbitals, made orthogonal by Löwdin's method, and our own script averages over energy, so counts and shares are approximate.", "A shell's centre is the mean energy of the middle 80% of its filled states, over all its element's atoms, and its marks are the means around their 10% and 90% points. Its count includes its share of the bonds, so a formally empty shell has one too.", "In our tests against measurement (in arXiv:1505.05245 and arXiv:2007.11150), r²SCAN put the d states of Zn and Cd 1.6 to 3.2 eV too high.", "Energies are from the Fermi level, and states are counted down to −17 eV. A shell may have gaps between its marks, so its centre is a mean and needn't be a level. Weight in a distant band can pull a mark far out, and the centre too.", "Densities of states are of both spins, and are converged to about 5%, except beside narrow peaks and in dips. Those at the Fermi level are averaged over about 0.1 eV, so beside a steep edge they take in its tail.", "The rest of the states lies in shells that aren't named, such as most elements' outer s, or in no orbital, as between the atoms. Most metals' empty p shells aren't projected on, so their neighbours' counts and shares take in part of that weight.", "The d shell of Sc is wide enough to take in part of the neighbours' states, so its weight in the filled states and at the Fermi level can be too high."], "structure": {"cell": {"a": 9.048, "b": 5.227, "c": 13.449, "beta": 103.28}, "sites": [["Sc", "8f", 0.0413, 0.0793, 0.8886], ["V", "8f", 0.1089, 0.4058, 0.0762], ["V", "8f", 0.2296, 0.4212, 0.4236], ["Zn", "4e", 0, 0.4275, 0.25], ["Zn", "8f", 0.2446, 0.1592, 0.2514], ["C", "4c", 0.25, 0.25, 0], ["C", "8f", 0.0867, 0.2604, 0.5]], "relaxed_in": "r²SCAN", "starting_structure": "a calculated one from the Open Quantum Materials Database"}, "values": {"filled_shells": {"Sc 3d": {"electrons_per_atom": 1.9, "centre_eV": -2.32, "lower_mark_eV": null, "upper_mark_eV": -0.3}, "V 3d": {"electrons_per_atom": 3.9, "centre_eV": -2.31, "lower_mark_eV": -6.1, "upper_mark_eV": -0.4}, "Zn 3d": {"electrons_per_atom": 9.9, "centre_eV": -7.15, "lower_mark_eV": -7.6, "upper_mark_eV": -6.8}, "C 2p": {"electrons_per_atom": 3.3, "centre_eV": -3.9, "lower_mark_eV": -5.3, "upper_mark_eV": -2.6}}, "states_at_the_fermi_level_per_eV_per_atom": 0.53, "mean_states_per_eV_per_atom_in_ranges_from_the_fermi_level": {"−1.5 to 0 eV": 0.68, "−0.3 to 0 eV": 0.5, "0 to 0.3 eV": 0.46, "0 to 1.5 eV": 0.64}, "shares_at_the_fermi_level_percent": {"V 3d": 62, "Sc 3d": 19, "C 2p": 4, "Zn 3d": 1, "the rest": 14}, "states_at_the_fermi_level_per_eV_per_atom_of_its_element": {"Sc 3d": 0.59, "V 3d": 0.99, "Zn 3d": 0.017, "C 2p": 0.092}}, "ground_state": {"method": "r²SCAN", "program": "our DFT code", "energy_above_hull_meV_per_atom": 0, "magnetic_order": "none"}, "notes_on_the_results": {"notes": ["Part of Sc 3d lies far down, among the s bands, which pull its lower mark down to −7.3 eV, so that isn't given as a value.", "Within 1.5 eV of the Fermi level the density of states, per eV and atom and averaged over about 0.1 eV, is highest (1.03) at −1.30 eV. It stays above half of that from −1.63 to −0.28 eV, which reaches beyond those 1.5 eV. Within 1.5 eV of the Fermi level it is lowest (0.45) at +0.15 eV."]}, "run_times": {"this_property": ["Our DFT code, r²SCAN single point with density of states (24 atoms, 8×8×8 k-mesh, 15×15×15 k-mesh for the density of states): 3.6 min on 16 vCPUs (AMD EPYC)."]}}